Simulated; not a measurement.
{"formula": "Pb2FePaO8", "space_group": "Cmmm", "property": "effective masses", "method": {"name": "r²SCAN without spin–orbit coupling or phonons, as the bare bands' conductivity masses, averaged over each edge's carriers at 300 K", "program": "The DFT code and BoltzTraP2 26.3.1", "known_error": "We have no test on magnets or on f bands, whose masses depend strongly on the functional."}, "notes": ["A carrier's mass is the harmonic mean over directions.", "The distance to the next band is the least at one k-point, among the states within 0.1 eV of the edge.", "The masses are averaged over magnetic domains.", "The moments are held in their order, which a real crystal may have lost at 300 K. Another order, even of nearly the same energy, can halve or double a heavy mass.", "In reality an actinide's 5f bands are much changed by spin–orbit coupling and by correlation, which are left out, so the figures for any edge that is made of them are only a rough guide.", "The remaining notes are on the crystal's structure and ground state.", "Few compounds of Pa have been made, so a missing competing phase is likelier than usual.", "r²SCAN can choose the wrong magnetic order, or give one to a crystal that really has none."], "caution": "Some of these results are doubtful; see the notes after them.", "values": {"electron_mass_mₑ": 0.64, "electron_masses_by_direction_mₑ": {"along c": 0.54, "along a": 0.54, "along b": 1.1}, "electron_density_of_states_mass_mₑ": 0.66, "effective_density_of_conduction_states_at_300_K_per_cm3": 1.3e+19, "distance_to_the_next_conduction_band_of_its_spin_eV": 0.91, "hole_mass_mₑ": 2.9, "hole_masses_by_direction_mₑ": {"along a": 2.0, "along c": 2.3, "along b": 9.7}, "hole_density_of_states_mass_mₑ": 3.1, "effective_density_of_valence_states_at_300_K_per_cm3": 1.4e+20, "distance_to_the_next_valence_band_of_its_spin_eV": 0.16}, "structure": {"cell": {"a": 6.982, "b": 7.042, "c": 6.624}, "sites": [["Pb", "4k", 0, 0, 0.237], ["Fe", "2b", 0.5, 0, 0], ["Pa", "2c", 0.5, 0, 0.5], ["O", "4i", 0, 0.2109, 0], ["O", "4j", 0, 0.1898, 0.5], ["O", "8o", 0.3134, 0, 0.2385]], "relaxed_in": "r²SCAN", "starting_structure": "a calculated one from the Alexandria database"}, "ground_state": {"method": "r²SCAN", "program": "dft", "energy_above_hull_meV_per_atom": 81, "magnetic_order": "antiferromagnetic"}, "notes_on_the_results": {"notes": ["The gap of these bands, 0.97 eV, is well under HSE06's, 2.15, but HSE06 can overstate the gaps of such compounds, so either may be the nearer.", "The magnetic cell is twice as large as the crystal's primitive cell. That folds the bands, so the next band can be the same one, brought from another wavevector.", "The remaining notes are on the crystal's structure and ground state.", "Without a U, the gap in r²SCAN of a compound with moments on an open d shell can be several times too narrow."]}, "run_times": {"this_property": ["r²SCAN single point with band energies, 5 runs (24 atoms, 120 k-points, spin-polarised): from 31 s (bands at 288 k-points) to 93 s (bands at 320 k-points) on 16 vCPUs, summing to 5.0 min.", "BoltzTraP2, band interpolation and Boltzmann transport (24 atoms, 6 bands, 564 irreducible k-points): 7 s on 4 vCPUs (AMD EPYC).", "Together these used 81 vCPU-minutes."]}}